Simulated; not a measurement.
{"formula": "GdMgAg2", "space_group": "Fm-3m", "property": "Bader charges", "method": {"name": "r²SCAN, with Bader's analysis of the density", "program": "our DFT code", "known_error": "In our tests on over 100 crystals, our DFT code's and VASP's mean charges of an element differed by 0.01 e in the median, and by about 0.3 e at most, in perchlorates, where our DFT code's match a calculation with all the electrons."}, "notes": ["A Bader charge is not an oxidation state: in a salt it's usually smaller, and in an alloy it also counts how the atoms share the space.", "Our own script averages the atoms' charges, and gives any maximum of the density on a bond between two like atoms of a non-metal or metalloid to those atoms.", "Electrons between the atoms, as in an electride, count as an atom's unless the density has a maximum there.", "The remaining notes are on the crystal's structure and ground state.", "r²SCAN can choose the wrong magnetic order in a metal."], "caution": "The crystal's structure or ground state is in some doubt; see the notes after the results.", "values": {"mean_charges_e": {"Gd": 1.47, "Mg": 1.45, "Ag": -1.46}, "mean_basin_volumes_Å3": {"Gd": 18.4, "Mg": 7.7, "Ag": 30.0}}, "structure": {"cell": {"a": 7.011}, "sites": [["Gd", "4a", 0, 0, 0], ["Mg", "4b", 0.5, 0.5, 0.5], ["Ag", "8c", 0.25, 0.25, 0.25]], "relaxed_in": "r²SCAN", "starting_structure": "a calculated one from the Materials Project"}, "ground_state": {"method": "r²SCAN", "program": "our DFT code", "energy_above_hull_meV_per_atom": 3, "magnetic_order": "antiferromagnetic", "kind_of_order_is_decided_in_this_method": false}, "notes_on_the_results": {"notes": ["The remaining notes are on the crystal's structure and ground state.", "The magnetic order is undecided, since the lowest states are too close to rank with confidence.", "In its magnetic order, a distortion strains the crystal by up to 0.8%, which is averaged out in the structure that is given."]}, "run_times": {"this_property": ["Our DFT code, r²SCAN single point with Bader charges (8 atoms, 1,372 k-points, spin-polarised): 38 s on 16 vCPUs (Intel Xeon)."]}}